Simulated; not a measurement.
{"formula": "RbSmGeSe4", "space_group": "P2_12_12_1", "property": "refractive index and optical absorption", "method": {"name": "r²SCAN+rVV10 by independent particles, moved to HSE06's gap, without excitons, local fields, phonons or spin–orbit coupling", "program": "our DFT code", "known_error": "We have no test with 4f electrons held in the core, and in our tests on 54 other crystals with direct gaps over 1.2 eV, it missed the refractive index measured below the gap by 3% on average."}, "notes": ["The 4f electrons of Sm are held in the core, so every transition from or to them is missing, and the real crystal can absorb light below these onsets.", "The onsets share the error of HSE06's gap. In our tests on six semiconductors with 4f electrons in the core, HSE06's gap was narrower than the measured one, mostly an edge of absorption, by 0.35 eV on average and by up to 0.6.", "The remaining notes are on the crystal's structure and ground state.", "Sm is calculated as trivalent, with its 4f electrons held in the core, so their moment and levels are left out. Its PAW file is pslibrary's, regenerated with an added f projector that was set by agreement with VASP.", "Sm's empty 4f level may really lie below the conduction band, and narrow the gap.", "The gap in r²SCAN+rVV10 is usually too narrow, unless a real 4f level lies inside it."], "structure": {"cell": {"a": 6.738, "b": 7.019, "c": 17.62}, "sites": [["Rb", "4a", 0.0159, 0.0067, 0.4695], ["Sm", "4a", 0.2075, 0.0185, 0.7251], ["Ge", "4a", 0.2107, 0.5159, 0.3379], ["Se", "4a", 0.0547, 0.2411, 0.8601], ["Se", "4a", 0.061, 0.0159, 0.0812], ["Se", "4a", 0.096, 0.7606, 0.8535], ["Se", "4a", 0.1029, 0.5781, 0.2135]], "relaxed_in": "r²SCAN+rVV10", "starting_structure": "a measured one from the Crystallography Open Database"}, "values": {"refractive_index_at_long_wavelengths": 2.38, "electronic_permittivity": 5.66, "refractive_index_at_589_nm": 2.55, "refractive_index_at_589_nm_by_polarisation": {"along a": 2.61, "along b": 2.59, "along c": 2.44}, "birefringence_at_long_wavelengths": 0.122, "birefringence_at_589_nm": 0.174, "abbe_number": null, "onset_of_direct_absorption_at_1_per_μm_eV": 2.72, "onset_above_band_gap_eV": 0.18, "onset_of_direct_absorption_at_10_per_μm_eV": 3.15, "direct_absorption_at_589_nm_per_μm": 0, "efficiency_of_an_ideal_solar_cell_0.5_μm_thick_by_direct_absorption_percent": 8.2}, "ground_state": {"method": "r²SCAN+rVV10", "program": "our DFT code", "energy_above_hull_meV_per_atom": 0, "magnetic_order_without_4f_moments": "none"}, "notes_on_the_results": {"notes": ["Every transition is moved up by 0.53 eV, which makes the least direct gap 2.55 eV, as in HSE06. That is also its band gap, to within 0.02 eV.", "The transition across r²SCAN+rVV10's least direct gap, at Γ, is weak: its Kane energy 2|p|²/m is 0.09 eV, as a mean over polarisations (0.27 along a, 0.00 along b and 0.00 along c). The first transition at that point whose mean Kane energy is 1 eV or more lies 0.54 eV higher.", "Some polarisation reaches 1 per μm at 2.70 eV, and at 3.01 eV all of them do, a spread of 0.31 eV. By axis, it is first reached at 2.70 eV along a, 2.71 eV along b and 3.01 eV along c.", "Up to 10 eV, the mean ε₂, smoothed by 0.1 eV, has a peak of 10 at 6.5 eV.", "The mean index rises by 0.1785 from 656 to 486 nm, for an Abbe number of 8.7, which doesn't count, since the crystal absorbs at or near those wavelengths.", "Sunlight (AM1.5G) offers 5.7 mA/cm² above the band gap of 2.54 eV, of which a film 500 nm thick on a mirror, with no reflection at its front, absorbs 4.0. With only the radiative loss of a perfect absorber with that gap, a film's efficiency would be 8.2%."]}, "run_times": {"this_property": ["Our DFT code, HSE06 single point with band energies (28 atoms, 12 k-points, bands at 7 k-points): 9.7 min on 32 vCPUs (AMD EPYC).", "Our DFT code, r²SCAN+rVV10 single point with independent-particle optics (28 atoms, 24 k-points, 12-point k-mesh for the optics, 362 bands, k·p interpolation between the k-points): 89 s on 16 vCPUs (AMD EPYC).", "Our DFT code, r²SCAN+rVV10 single point with independent-particle optics (28 atoms, 24 k-points, 1 k-point for the optics, 72 empty bands): 58 s on 16 vCPUs (AMD EPYC).", "Together these used 5.8 vCPU-hours."]}}